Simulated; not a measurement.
{"formula": "YGaO3", "space_group": "Pnma", "property": "point defect", "of": {"defect": "Ga on Y's site"}, "method": {"name": "HSE06 supercell at one k-point, with the atoms held where r²SCAN left them after a search in PBEsol, and corrected for its size", "program": "VASP 6.6.1, with our DFT code for the band gap and the permittivities, and pydefect 0.10.1 for the correction", "known_error": "This sort of defect wasn't checked systematically, but donors' levels deeper than 0.1 eV were 0.3 eV from measured ones on average, and anion vacancies' 0.5 eV; it binds localised holes less deeply than our study in r²SCAN, by up to 2 eV in the widest gaps."}, "notes": ["Charges from +2 to −2 were calculated, in a supercell of 80 atoms whose images lie 10.5 Å apart. There, at one mean-value k-point, away from Γ, VASP relaxed 16 defect structures with PBEsol, and then, with r²SCAN, the best at each charge that the defect held. A relaxation stops, often at its first step in the second functional, once it is predicted to gain under 4 meV more in the first or 8 meV in the second, and that gain is counted. One that runs out of steps may have up to 50 meV left. The size correction (after Kumagai and Oba) uses a static permittivity of 17.5 to 19.9 by axis.", "The remaining notes are on the crystal's structure and ground state.", "The gap in r²SCAN is typically 20 to 30% too narrow, by our tests."], "caution": "Some of these results are doubtful; see the notes after them.", "values": {"stable_charges": null, "transition_levels": null}, "structure": {"cell": {"a": 5.536, "b": 7.545, "c": 5.256}, "sites": [["Y", "4c", 0.0671, 0.25, 0.4821], ["Ga", "4a", 0, 0, 0], ["O", "4c", 0.4651, 0.25, 0.6057], ["O", "8d", 0.197, 0.5543, 0.6952]], "relaxed_in": "r²SCAN", "starting_structure": "a calculated one from the Materials Cloud three-dimensional crystals database, as copied in the data set Massive Atomic Diversity"}, "ground_state": {"method": "r²SCAN", "program": "our DFT code", "energy_above_hull_meV_per_atom": 31, "magnetic_order": "none"}, "notes_on_the_results": {"notes": ["VASP then ran HSE06 on five of the defect's structures and on the perfect cell, with the atoms held. Those are the states that were stable in r²SCAN or might become so, and the hybrid hasn't tested any other charge. The valence-band top is the perfect cell's highest level, moved by r²SCAN's step from its k-point to the true top, and the gap of 5.8 eV is HSE06's by our DFT code.", "Its levels in HSE06 aren't settled, since the study in r²SCAN, with self-interaction taken out, traps a hole on it, and the hybrid binds it less than that study does, and by under 0.6 eV if at all, on a structure from that study.", "Counting from the valence-band top, the study from r²SCAN's energies, in the same gap, has (+1/0) at 0.76 eV; (0/−2) at 4.75 eV. That study's energy at a charge of +1 isn't plain r²SCAN's, whose self-interaction tends to spread a carrier. The trapped hole's energy is taken from its orbital, as calculated in the same structure without that carrier.", "These further numbers aren't settled. By HSE06's own states, at +2, +1, 0, −1 and −2, (+2/+1) lies 0.28 eV above the valence-band top, (+1/0) lies 0.42 eV above the valence-band top and (0/−2) lies 1.08 eV below the conduction-band bottom.", "An electron that might trap itself beside it wasn't sought. Places off the site weren't searched at a charge of 0, and so small an ion may lie lower at one."]}, "run_times": {"this_property": ["Our DFT code, r²SCAN single point (20 atoms, 54 k-points): 10 s on 4 vCPUs (AMD EPYC).", "Our DFT code, HSE06 single point with band energies (20 atoms, 24 k-points, bands at 2 k-points): 43 s on 16 vCPUs (AMD EPYC).", "Our DFT code, r²SCAN single point with band energies (20 atoms, 96 k-points, bands at 4 k-points): 16 s on 4 vCPUs (AMD EPYC).", "Our DFT code, r²SCAN DFPT Γ-point phonons, permittivity and Born charges with their ground state (20 atoms, 54 k-points, further k-points of its own for the field's response): 30 s on 16 vCPUs (AMD EPYC).", "pydefect, finite-size charge corrections, 29 runs: 2 to 3 s each on 4 vCPUs, summing to 76 s.", "Its runs, timed or not, include those on the perfect crystal, and the semilocal search for the defect's structures."]}}